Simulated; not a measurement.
{"material": "amorphous TiO₂", "defect": "Ni in place of Ti", "method": "These results are calculated by density functional theory, in the hybrid HSE06 unless a key names another functional. The film is modelled by 6 periodic cells, with no surface, which were chosen from 8 for a low energy and a wide gap. First the learned potential PET-MAD-S 1.6 quenched them from the melt at about 50 K/ps, with springs to keep hot anions from pairing. r²SCAN then aged each by keeping whichever of over 100 local disturbances lowered it, and r²SCAN+rVV10 relaxed it to zero stress. Plain r²SCAN then relaxed its atoms once more. Each site is a random Ti atom of a cell. The film only relaxes about the defect, and isn't melted or annealed with it, so an impurity that was there during growth may be bonded otherwise. Our plane-wave PAW DFT code relaxed each charge at fixed volume and spin, first in r²SCAN (500 eV) from distorted starts and from the neighbouring charges' structures, and then in HSE06 (450 eV) from the best of those, at Γ. Spin–orbit coupling and zero-point motion are left out. Charged cells have Kumagai and Oba's correction, and vertical levels that of Gake et al., both in our own code, with the film's dielectric constants from perturbation theory in r²SCAN, at Γ in one to three of its cells.", "known_error": "In our tests, mostly on vacancies, H and main-group guests in oxides and nitrides, a site's thermodynamic level in HSE06 moved by 0.05 eV in VASP at the same structures (root mean square), by 0.2 in a cell four times as large, and by 0.2 with 60% more starts, which moved a mean of six sites by 0.1. Most hardly moved, and a few by 1 eV or more. Those starts moved HSE06's vertical levels by 0.4 eV, and formation energies in both HSE06 and r²SCAN by 0.2, apart from two sites in Si₃N₄. Where we compared them, HSE06's gaps of such cells lay from about 1.5 eV under measured ones (SiO₂ and AlN) to about 1 over (Nb₂O₅), so whether a level near an edge is in a real film's gap isn't settled.", "check_against_measurements": "In HSE06, eleven vertical levels in amorphous oxides were 0.9 eV from measured absorption, photoemission and detrapping energies (root mean square), which misses our bar of 0.6, though an absorption also has the attraction that these leave out. The error in a change was 1.2 eV, against 2.1 for predicting none. HSE06's thermodynamic levels in two silicate glasses failed against redox potentials in melts: under 80% of pairs were in order, and changes were worse than predicting none. A melt compensates each charge and these cells don't, and the errors follow the defect's charge, by about 1 eV for each unit.", "definitions": "A level is the Fermi level at which two relaxed charges are equal in energy, whatever barrier lies between them. A vertical level keeps the atoms of its first charge, and has no attraction between electron and hole. Each method's edges are its own highest filled and lowest empty levels of the same cell with nothing added. They can be tail states, and they and the film's own traps can lie on the miscoordinated atoms that a fast quench leaves. U is the level at which a charge gains an electron less that at which it loses one. It is given only at sites where every carrier is on or beside the defect, and the spin on the Ni changes in both steps with no bond between anions made or broken, so its mean needn't be the difference of the mean levels. A carrier counts as spread if under about half of it lies in a sphere of 15 atoms' volume. So small a cell can't hold a shallow, hydrogen-like state. A state with no unpaired electron is spin-restricted. Each method has its own state of each charge, which is the lowest that it found, except that one with a spread carrier has to be 0.7 eV lower to count, and one with a carrier trapped elsewhere 0.5 eV. Charges that weren't tried can be lower, as the film itself can trap further carriers. A bond is any contact within 0.45 Å of the covalent radii's sum that no third atom bridges at over 80°. Formation energies have the Fermi level at the method's own valence edge, and exchange atoms with fcc Ni and ω-Ti. They leave out what the glass itself gained, where undoing the defect shows a gain. If the Ni held all the change, its formal valence would be the charge plus 4. An atom's spin or share is that in its Voronoi cell.", "charges_tried": ["+1", "0", "−1", "−2", "−3"], "site": "3 of 6", "place_angstrom": [5.8, 7.1, 9.22], "bonds_of_the_Ti_that_was_there_in_r2scan": "O at 1.82, O at 1.92, O at 1.95, O at 1.95, O at 2.08, O at 2.23 Å", "the_host_cells_atoms_by_number_of_bonds_in_r2scan": {"O": {"2": 15, "3": 51, "4": 6}, "Ti": {"5": 11, "6": 23, "7": 2}}, "structure_before_relaxing_made_from_the_r2scan_host": {"lattice_angstrom": [[10.487, 0.106, 0.014], [0.114, 10.981, 0.241], [0.017, 0.239, 10.713]], "positions_angstrom": {"O1": [6.76, 10.45, 10.22], "O2": [5.53, 4.83, 2.28], "O3": [4.77, 5.55, 10.15], "O4": [4.25, 8.07, 8.54], "O5": [6.57, 1.28, 1.33], "O6": [2.35, 3.66, 6.35], "O7": [2.44, 10.53, 4.53], "O8": [7.01, 5.62, 9.1], "O9": [0.89, 9.74, 0.11], "O10": [2.96, 9.18, 2.09], "O11": [5.14, 6.14, 7.32], "O12": [2.54, 11.28, 7.85], "O13": [1.26, 11.02, 2.43], "O14": [10.51, 5.24, 1.99], "O15": [5.25, 8.4, 5.93], "O16": [8.03, 5.24, 6.68], "O17": [10.33, 3.77, 10.89], "O18": [1.51, 1.32, -0.18], "O19": [10.34, 4.93, 7.31], "O20": [3.52, 6.74, 1.22], "O21": [10.3, 7.32, 6.8], "O22": [0.78, 2.41, 7.95], "O23": [7.03, 9.34, 4.1], "O24": [3.74, 6.77, 4.85], "O25": [6.07, 3.58, 7.82], "O26": [4.7, 3.18, 0.64], "O27": [0.74, 2.7, 3.22], "O28": [9.84, 6.08, 9.46], "O29": [2.83, 9.12, 6.83], "O30": [0.33, 7.08, 0.6], "O31": [8.21, 10.33, 1.95], "O32": [8.21, 3.77, 2.57], "O33": [4.35, 1.87, 6.59], "O34": [9.52, 1.55, 1.7], "O35": [2.28, 6.34, 6.64], "O36": [9.49, 0.78, 10.05], "O37": [1.32, 7.17, 3.48], "O38": [3.7, 0.89, 0.93], "O39": [1.83, 5.41, 9.43], "O40": [3.73, 10.24, 10.18], "O41": [3.15, 4.97, 3.31], "O42": [10.23, 10.97, 6.58], "O43": [1.46, 1.49, 5.5], "O44": [0.58, 9.13, 5.17], "O45": [6.75, 1.93, 5.93], "O46": [3.51, 2.12, 3.72], "O47": [2.32, 4.02, 0.86], "O48": [6.95, 8.31, 8.52], "O49": [8.75, 9.08, 10.48], "O50": [0.47, 4.95, 4.96], "O51": [6.54, 6.06, 4.81], "O52": [5.69, 9.83, 1.75], "O53": [7.14, 3.56, 0.11], "O54": [5.52, 7.39, 3.0], "O55": [8.14, 7.61, 2.1], "O56": [1.34, 7.93, 8.83], "O57": [5.59, 1.83, 9.49], "O58": [9.43, 2.62, 5.8], "O59": [5.1, 4.12, 5.14], "O60": [5.49, 11.17, 4.68], "O61": [5.88, 7.73, 0.26], "O62": [5.42, 10.62, 7.65], "O63": [3.34, 3.02, 9.01], "O64": [6.24, 2.22, 3.41], "O65": [7.73, 0.83, 7.91], "O66": [9.6, 9.26, 8.29], "O67": [8.37, 7.79, 5.57], "O68": [8.86, 3.25, 8.81], "O69": [8.22, 0.63, 4.18], "O70": [10.38, 9.05, 2.5], "O71": [9.11, 6.4, 3.88], "O72": [7.87, 10.01, 6.6], "Ti73": [10.1, 7.09, 2.41], "Ti74": [6.88, 0.27, 3.06], "Ti75": [0.61, 5.41, 10.81], "Ti76": [2.98, 2.71, 10.76], "Ti77": [8.49, 1.1, 5.98], "Ti78": [5.48, 0.38, 0.22], "Ti79": [4.95, 5.67, 3.89], "Ti80": [7.42, 7.51, 3.91], "Ti81": [9.43, 6.11, 5.74], "Ti82": [3.8, 7.49, 6.71], "Ti83": [4.58, 8.16, 1.65], "Ti84": [1.9, 1.37, 3.67], "Ti85": [1.07, 6.27, 8.04], "Ti86": [3.83, 9.94, 8.34], "Ti87": [7.85, 9.9, 8.75], "Ti88": [0.51, 3.39, 6.18], "Ti89": [2.47, 10.56, 0.81], "Ti90": [1.44, 9.22, 3.44], "Ti91": [6.04, 1.59, 7.64], "Ti92": [1.59, 10.61, 6.23], "Ti93": [5.01, 2.14, 4.78], "Ti94": [0.11, 8.61, 9.93], "Ti95": [6.15, 4.94, 6.49], "Ti96": [2.7, 2.28, 7.46], "Ti97": [3.92, 4.97, 1.14], "Ti98": [9.79, -0.08, 1.13], "Ti99": [6.17, 9.84, 5.77], "Ti100": [9.58, 9.05, 6.4], "Ti101": [9.91, 3.35, 2.09], "Ti102": [5.78, 3.96, 9.72], "Ti103": [6.61, 3.27, 1.87], "Ti104": [2.11, 5.84, 4.5], "Ti105": [8.69, 4.97, 8.52], "Ti106": [7.34, 8.94, 0.95], "Ti107": [10.29, 2.3, 9.58], "Ni108": [5.8, 7.1, 9.22]}}, "gap_in_hse06_ev": 4.27, "gap_in_r2scan_ev": 3.01, "levels": [{"charges": "+1/0", "above_valence_edge_in_hse06_ev": 2.4, "below_conduction_edge_in_hse06_ev": 1.87, "above_valence_edge_in_r2scan_ev": 1.45, "notes_on_hse06": ["Here the spin changes on the atoms beside the Ni, and hardly on the Ni itself."]}, {"charges": "0/−1", "above_valence_edge_in_hse06_ev": 1.59, "below_conduction_edge_in_hse06_ev": 2.68, "above_valence_edge_in_r2scan_ev": 0.58, "notes_on_hse06": ["Here neither charge is the lowest anywhere in the gap."]}, {"charges": "−1/−2", "above_valence_edge_in_hse06_ev": 1.46, "below_conduction_edge_in_hse06_ev": 2.81, "above_valence_edge_in_r2scan_ev": 1.24}, {"charges": "−2/−3", "above_valence_edge_in_hse06_ev": 3.72, "below_conduction_edge_in_hse06_ev": 0.55, "above_valence_edge_in_r2scan_ev": 3.06, "notes_on_hse06": ["Here a carrier lies mainly on the film's atoms beyond the defect's first neighbours at charge −3, in a trap that the film has anyway or that the defect made."]}, {"charges": "+1/−1", "above_valence_edge_in_hse06_ev": 1.99, "below_conduction_edge_in_hse06_ev": 2.27, "above_valence_edge_in_r2scan_ev": 1.02}, {"charges": "0/−2", "above_valence_edge_in_hse06_ev": 1.52, "below_conduction_edge_in_hse06_ev": 2.74, "above_valence_edge_in_r2scan_ev": 0.91}, {"charges": "+1/−2", "above_valence_edge_in_hse06_ev": 1.82, "below_conduction_edge_in_hse06_ev": 2.45, "above_valence_edge_in_r2scan_ev": 1.09}], "vertical_levels": [{"from_charge": "+1", "to_charge": "0", "above_valence_edge_in_hse06_ev": 3.73, "below_conduction_edge_in_hse06_ev": 0.54}, {"from_charge": "0", "to_charge": "+1", "above_valence_edge_in_hse06_ev": 1.12, "below_conduction_edge_in_hse06_ev": 3.15}, {"from_charge": "−1", "to_charge": "−2", "above_valence_edge_in_hse06_ev": 2.61, "below_conduction_edge_in_hse06_ev": 1.65}, {"from_charge": "−2", "to_charge": "−1", "above_valence_edge_in_hse06_ev": 0.45, "below_conduction_edge_in_hse06_ev": 3.82}], "states_in_hse06": [{"charge": "+1", "unpaired_electrons": 1, "carriers": "on or beside the defect", "lowest_of_the_charges_tried_at_fermi_levels": "below 1.82 eV", "formation_energy_in_r2scan_ev": 7.37, "correction_included_in_hse06_ev": -0.02, "bonds_of_the_added_Ni": "O at 1.92, O at 1.95, O at 2.01, O at 2.06, O at 2.23 Å", "new_bonds_between_anions": ["O8–O48 at 1.31 Å"], "atoms_with_most_spin": [{"atom": "Ni108", "spin": 1.73}, {"atom": "O48", "spin": -0.58, "from_the_added_atom_angstrom": 2.2, "bonds": "O at 1.31 Å"}, {"atom": "O8", "spin": -0.32, "from_the_added_atom_angstrom": 2.0, "bonds": "O at 1.31, Ni at 2.01, Ti at 2.08 Å"}], "other_minima": [{"uncorrected_energy_over_this_in_hse06_ev": 2.37, "unpaired_electrons": 1}, {"uncorrected_energy_over_this_in_hse06_ev": 2.57, "unpaired_electrons": 1}], "unpaired_electrons_tried_in_either_method": [1, 3, 5], "starts": {"HSE06": 4, "r²SCAN": 23}, "largest_force_ev_per_angstrom": 0.026, "relaxed_positions_of_atoms_that_moved_over_0.15_angstrom": {"O3": [4.71, 5.39, 10.09], "O8": [7.36, 6.23, 9.24], "O32": [8.19, 3.63, 2.33], "O34": [9.61, 1.48, 1.38], "O36": [9.46, 0.67, 9.86], "O48": [7.59, 7.37, 8.63], "O49": [8.97, 9.27, 10.76], "O53": [6.94, 3.67, -0.1], "O57": [5.54, 1.69, 9.42], "O65": [7.79, 1.0, 7.85], "O66": [9.5, 9.27, 8.41], "O72": [7.9, 10.11, 6.46], "Ti87": [8.41, 10.59, 9.17], "Ti98": [9.81, -0.28, 1.13], "Ti101": [9.91, 3.23, 1.95], "Ti102": [5.5, 3.71, 9.67], "Ti103": [6.55, 3.24, 1.73], "Ni108": [5.5, 6.99, 9.32]}}, {"charge": "0", "unpaired_electrons": 2, "carriers": "on or beside the defect", "formation_energy_in_r2scan_ev": 8.82, "bonds_of_the_added_Ni": "O at 1.96, O at 1.96, O at 2.04, O at 2.04, O at 2.10, O at 2.26 Å", "new_bonds_between_anions": ["O8–O48 at 1.44 Å"], "atoms_with_most_spin": [{"atom": "Ni108", "spin": 1.72}], "other_minima": [{"uncorrected_energy_over_this_in_hse06_ev": 0.55, "unpaired_electrons": 2}, {"uncorrected_energy_over_this_in_hse06_ev": 0.65, "unpaired_electrons": 4}, {"uncorrected_energy_over_this_in_hse06_ev": 0.97, "unpaired_electrons": 0}], "unpaired_electrons_tried_in_either_method": [0, 2, 4], "starts": {"HSE06": 5, "r²SCAN": 30}, "largest_force_ev_per_angstrom": 0.043, "relaxed_positions_of_atoms_that_moved_over_0.15_angstrom": {"O3": [4.74, 5.39, 10.07], "O8": [7.43, 6.01, 9.37], "O15": [5.42, 8.36, 5.95], "O17": [10.45, 3.92, 10.75], "O19": [10.42, 5.0, 7.43], "O20": [3.59, 6.66, 1.36], "O27": [0.65, 2.57, 3.02], "O28": [10.07, 6.32, 9.49], "O29": [2.92, 9.17, 6.71], "O30": [0.55, 7.08, 0.71], "O32": [8.2, 3.58, 2.34], "O34": [9.67, 1.56, 1.07], "O36": [9.46, 0.62, 9.75], "O39": [2.0, 5.58, 9.46], "O41": [3.11, 4.91, 3.53], "O43": [1.35, 1.46, 5.4], "O48": [7.53, 7.31, 8.79], "O49": [8.98, 9.29, 10.77], "O53": [6.95, 3.56, -0.07], "O56": [1.4, 8.08, 8.77], "O57": [5.53, 1.67, 9.42], "O65": [7.77, 1.0, 7.85], "O66": [9.49, 9.22, 8.4], "Ti75": [0.8, 5.51, 10.85], "Ti87": [8.38, 10.54, 9.12], "Ti94": [0.12, 8.43, 9.95], "Ti97": [4.0, 4.95, 1.01], "Ti98": [9.81, -0.3, 1.03], "Ti101": [9.91, 3.27, 1.88], "Ti102": [5.53, 3.7, 9.67], "Ti103": [6.54, 3.21, 1.75], "Ti105": [8.83, 5.06, 8.63], "Ni108": [5.66, 7.02, 9.27]}}, {"charge": "−1", "unpaired_electrons": 1, "carriers": "on or beside the defect", "formation_energy_in_r2scan_ev": 9.41, "correction_included_in_hse06_ev": 0.07, "bonds_of_the_added_Ni": "O at 1.84, O at 1.86, O at 1.89, O at 1.91, O at 2.16, O at 2.26 Å", "atoms_with_most_spin": [{"atom": "Ni108", "spin": 0.97}], "other_minima": [{"uncorrected_energy_over_this_in_hse06_ev": 0.17, "unpaired_electrons": 3}, {"uncorrected_energy_over_this_in_hse06_ev": 2.0, "unpaired_electrons": 3, "carriers": "some trapped elsewhere in the film"}, {"uncorrected_energy_over_this_in_hse06_ev": 2.0, "unpaired_electrons": 1, "carriers": "some trapped elsewhere in the film"}], "unpaired_electrons_tried_in_either_method": [1, 3], "starts": {"HSE06": 4, "r²SCAN": 15}, "largest_force_ev_per_angstrom": 0.019, "relaxed_positions_of_atoms_that_moved_over_0.15_angstrom": {"O3": [4.78, 5.56, 9.97], "O41": [3.09, 4.92, 3.5], "Ti87": [7.72, 9.75, 8.71], "Ti97": [3.99, 5.02, 0.93], "Ni108": [5.75, 6.96, 9.1]}}, {"charge": "−2", "unpaired_electrons": 2, "carriers": "on or beside the defect", "lowest_of_the_charges_tried_at_fermi_levels": "above 1.82 eV and below 3.72 eV", "formation_energy_in_r2scan_ev": 10.65, "correction_included_in_hse06_ev": 0.21, "bonds_of_the_added_Ni": "O at 1.96, O at 2.02, O at 2.02, O at 2.04, O at 2.16, O at 2.27 Å", "atoms_with_most_spin": [{"atom": "Ni108", "spin": 1.75}], "unpaired_electrons_tried_in_either_method": [0, 2], "starts": {"HSE06": 1, "r²SCAN": 11}, "largest_force_ev_per_angstrom": 0.018, "relaxed_positions_of_atoms_that_moved_over_0.15_angstrom": {"O20": [3.6, 6.68, 1.39], "O41": [3.1, 4.9, 3.52], "Ti97": [4.0, 4.96, 0.99]}}, {"charge": "−3", "unpaired_electrons": 1, "carriers": "some trapped elsewhere in the film", "lowest_of_the_charges_tried_at_fermi_levels": "above 3.72 eV", "formation_energy_in_r2scan_ev": 13.7, "correction_included_in_hse06_ev": 0.37, "bonds_of_the_added_Ni": "O at 1.97, O at 2.02, O at 2.03, O at 2.04, O at 2.14, O at 2.25 Å", "atoms_with_most_spin": [{"atom": "Ni108", "spin": 1.75}, {"atom": "Ti73", "spin": -0.84, "from_the_added_atom_angstrom": 5.9, "bonds": "O at 1.99, O at 2.01, O at 2.02, O at 2.07, O at 2.09, O at 2.11 Å"}], "other_minima": [{"uncorrected_energy_over_this_in_hse06_ev": 0.0, "unpaired_electrons": 3}], "unpaired_electrons_tried_in_either_method": [1, 3], "starts": {"HSE06": 4, "r²SCAN": 12}, "largest_force_ev_per_angstrom": 0.015, "relaxed_positions_of_atoms_that_moved_over_0.15_angstrom": {"O41": [3.1, 4.94, 3.47], "Ti97": [4.0, 4.97, 1.0]}}]}